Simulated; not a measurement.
{"title": "A matched pair for the selective deposition of Mo: MoCl₅, with no inhibitor, on Ta(110) and on SiO₂", "precursor": "MoCl₅ [molybdenum pentachloride]", "co-reactant": "H₂ [hydrogen]", "series": ["Selective deposition: MoCl₅ [molybdenum pentachloride], with no inhibitor, on two surfaces. The first is each member in turn, and the second is amorphous SiO₂ with 4.1 OH per nm²", "Selective deposition: each precursor, with no inhibitor, on two surfaces. The first is bare Ta(110), and the second is amorphous SiO₂ with 4.1 OH per nm²"], "method": "Plane-wave PAW DFT, on periodic slabs. Learned potentials quenched any glass and proposed the poses and paths, and r²SCAN+rVV10 refined the lowest, so it gives the structures, bond lengths and charges. The other functionals' energies are single points on those structures, with hybrids only where the slab has a gap. A lower pose or path may exist, and only a few sorts of first reaction were searched.", "known_errors": "Such calculations failed our test of whether they predict a measured selectivity. A kinetic rule, which we fixed beforehand, turned their energies into a call of growth on one surface, on the other, or with no selectivity. It was right for 22 of 50 published cases (44%), where always saying “no selectivity” is right for 25. Of the 25 selective cases it got 6 and had 3 backwards, and it called 9 of the other 25 selective. Where all the functionals agreed it was right for 19 of 38. On 24 further cases it got 11, as does that same guess. This tests the slabs, the energies and that rule together, and says nothing of any one energy's accuracy. The simpler comparisons of rates that are given here weren't tested themselves, and neither they nor the methods' agreement should be read as a forecast of whether or where a film grows. Each surface is one small, ideal patch, which is taken to stay as it is. A rate is that of the most reactive site that was found, however scarce, so a face with few such sites can seem as reactive as one with many. Steps, grain boundaries, dirt, later reactions, the precursor's decomposition in the gas and the growth of nuclei are left out, so a ratio of first steps' rates isn't a film's selectivity. This method's transition states missed our check against measurements: r²SCAN+rVV10 put 18 of 19, mostly of small molecules on silicon and metals, lower against the gas than experiments do, and was off by 0.38 eV on average (76% of their mean size, or 3.7 decades in a rate at 250 °C), and rev-vdW-DF2 by 0.30 eV (59%). A second check judged r²SCAN+rVV10's mean errors by pass marks that we fixed beforehand. Its measurements are mostly of small molecules, and its desorptions mostly of weakly bound ones, near 200 K. The 55 free-energy barriers to desorption from metals were 22% off, mostly too high, which passes, but is no better than guessing one value for all (rev-vdW-DF2 was 30% off, mostly too low, and misses). Without Au and Ag r²SCAN+rVV10's error is 32%, which would miss. The 31 on bare oxides and graphite were 18% off, which passes (rev-vdW-DF2 was 29% off, and misses). The 20 prefactors of desorption were 1.5 decades off, mostly too high, which only just passes, but is no better than guessing one value for all. The 16 free-energy barriers to a first reaction on metals were 26% off, mostly too low, which misses (rev-vdW-DF2 was 26% off, mostly too low, and misses). The 14 free-energy barriers to a layer's decomposition on metals were 51% off, mostly too high, which misses, and is no better than guessing one value for all (rev-vdW-DF2 was 50% off, and misses). The worst was four times too high, in a perfect layer that left its fragments no free site, and 3 more layers gave no value. The 10 chances that a precursor reacts at a collision were 4.2 decades off, too high in 8, which misses, and is no better than guessing one value for all (rev-vdW-DF2 was 4.0 decades off, too high in 8, and misses). About half of those references are our estimates from the dose that saturates a face, whereas the calculation is for its best site. The 12 chances that H₂ or CH₄ reacts at a collision with a metal were 1.6 decades off, too high in 12, which passes (rev-vdW-DF2 was 1.0 decades off, too high in 10, and passes). The 43 full layers' densities were 27% off, which misses. On metals the outcome was right for 42 of 43 molecules that react on heating, and 18 of 27 that leave whole, which misses. Another 5 of its slowest cases hadn't ended. No rate was checked for a precursor of Mo, Ru or Hf, on a native oxide, or for any precursor on a layer. The SiO₂ slab isn't in its lowest form. The values here count from the slab as it was prepared, unless they say otherwise.", "definitions": "Energies are electronic ones, in eV, with no zero-point term. A binding energy, a top and a reaction energy count from the surface and the molecule apart, and are negative where they lie lower. A reaction's top is its highest saddle, or what stands in for one, and its products may lie higher still. Its barrier is that top above the whole molecule's bound state, as it's given. No barrier was searched between that state and the gas or a path's start, so the desorption barrier is taken as the binding's size. A reaction's values are those of the site where its path was followed, and its product may lie lower at another. A table of the fastest reaction's rates takes each method's own fastest at each temperature. A star marks what is bound to the surface, and ·H a molecule or ligand that has taken up a hydrogen.", "rates": {"about": "Rates are by transition-state theory, from each named method's energies on r²SCAN+rVV10's structures, with a value for each temperature. The spread is the range of the methods' logarithms. rev-vdW-DF2 and optB88-vdW are close kin, so their agreement shows little. Gases are ideal, with their translation, rigid rotation, symmetry number and spin. Calculated vibrations are r²SCAN+rVV10's harmonic ones, of the whole molecule and of the surface's light atoms that it engages. A small imaginary one counts as real, and any under 50 cm⁻¹ is raised to that. Estimated vibrations come from a rule of ours, which turns a gas's rigid motions into soft vibrations and is fitted to calculated ones, so their prefactors are only typical ones. On 919 calculated states, most of them outside that fit, it misses the free energy's thermal part by 12% on average (about 13-fold in a rate at 280 °C), and by far more with bulky ligands, so it's shifted to match a like calculated state where there is one. Where H₂ meets a precursor's fragment, the estimate for a top or an added product is instead the median of the like calculated ones, which misses those by 7% on average. Every site is taken to cover 0.2 nm², to match the calculated one, to ignore its neighbours and to trap each molecule that strikes it while it's empty. Desorption follows from that by detailed balance. “At once” marks a constant over kT/h, about 10¹³ s⁻¹, where this theory fails and no spread is given. A reaction's rate is how fast an unreacted site is converted for good, if that were its only reaction. A product can fall back until its by-product leaves, or until a further step uses it up, which is assumed to take a second. Only the time that a site spends unreacted is counted, so a rate can exceed that step's. The rate includes the wait for a molecule, so it can't exceed the collisions, and methods that all reach that limit may still differ on the barrier. Tunnelling, other conformers and a weakly bound molecule's free gliding are left out, so the spread isn't the whole error. These are single steps on an ideal face, and not rates of growth.", "celsius": [250, 400, 550], "pressures_Pa": {"precursor": 10, "co-reactant": 100}}, "surfaces": {"Ta(110)": {"is": "bare Ta(110)", "work_function_eV": {"r²SCAN+rVV10": 4.98}}, "SiO₂": {"is": "amorphous SiO₂ with 4.1 OH per nm²", "note": "This is one patch of 1.5 nm² of one glass, whose sites differ from each other and from other patches'. It has strained small rings, and hollows about 5 Å deep.", "slab's_band_edges_from_the_vacuum_eV": {"r²SCAN+rVV10": {"highest_filled": -8.15, "lowest_empty": -1.93}, "HSE06-D3(BJ)": {"highest_filled": -9.09, "lowest_empty": -1.75}}}}, "precursor_on_the_clean_surfaces": {"Ta(110)": {"cell": "1.23 nm², 64 atoms before the gas, 3×3 k-points and 510 eV", "doubts": ["Some of these results are doubtful; see the notes after them."], "whole_molecule": {"held_by": "4 bonds between its Mo and the face's Ta and 12 bonds between its Cl and the face's Ta", "shortest_distances_Å": {"its Mo to the face's Ta": 2.63, "its Cl to the face's Ta": 2.59}, "its_most_stretched_bond": "Mo–Cl, by 16%", "bader_charge_of_the_bound_molecule_e": -2.7, "binding_energy_eV": {"r²SCAN+rVV10": -8.87, "rev-vdW-DF2": -7.77, "optB88-vdW": -7.56, "spread": "1.31 eV (15%)"}, "vibrations": "calculated", "desorption": {"log10_prefactor_per_second_at_400_C": 18.6, "log10_rate_constant_per_second": {"r²SCAN+rVV10": [-65.5, -46.8, -34.9], "rev-vdW-DF2": [-54.9, -38.5, -28.1], "optB88-vdW": [-52.9, -37.0, -26.8], "spread": [12.6, 9.8, 8.1]}}}, "fastest_reaction_by_r²SCAN+rVV10_at_400_C": {"equation": "MoCl₅ → MoCl₄* + Cl*", "doubts": ["Some of these results are doubtful; see the notes after them."], "sort": "scission of its Mo–Cl bond", "bader_charge_of_the_gas's_atoms_at_its_end_e": -2.63, "vibrations": "calculated", "notes_on_the_results": {"doubts": ["No barrier was found on the path to its product. By r²SCAN+rVV10 at 400 °C its product mostly falls back, so its rate rests on the assumed further step, and would be higher if that is quicker, as when its parts move apart on the metal or one of them desorbs."]}}, "log10_rate_of_the_fastest_reaction_per_site_per_second": {"r²SCAN+rVV10": [-3.5, -2.8, -2.4], "rev-vdW-DF2": [-1.6, -1.3, -1.1], "optB88-vdW": [-0.8, -0.7, -0.6], "spread": [2.7, 2.1, 1.8]}, "notes_on_the_results": {"doubts": ["The search for poses also met a reacted state (MoCl₅ → MoCl* + Cl* + Cl* + Cl* + Cl*) at about -10.5 eV in r²SCAN+rVV10, below the bound molecule and every product on the surface that is given. No path to it is given, so the molecule may be held more firmly than these values and rates suggest."]}}, "SiO₂": {"cell": "1.45 nm², 101 atoms before the gas, 1×1 k-points and 540 eV", "whole_molecule": {"held_by": "1 bond between its Mo and the face's O and 1 hydrogen bond between its Cl and the face's H", "shortest_distances_Å": {"its Mo to the face's O": 2.28, "its Cl to the face's H": 2.11}, "bader_charge_of_the_bound_molecule_e": -0.04, "binding_energy_eV": {"r²SCAN+rVV10": -1.08, "rev-vdW-DF2": -0.9, "optB88-vdW": -1.18, "HSE06-D3(BJ)": -1.15, "spread": "0.28 eV (26%)"}, "vibrations": "calculated", "desorption": {"log10_prefactor_per_second_at_400_C": 17.6, "log10_rate_constant_per_second": {"r²SCAN+rVV10": [8.3, 10.4, 11.7], "rev-vdW-DF2": [10.0, 11.7, 12.8], "optB88-vdW": [7.4, 9.7, 11.1], "HSE06-D3(BJ)": [7.6, 9.9, 11.3], "spread": [2.6, 2.0, 1.7]}}}, "fastest_reaction_by_r²SCAN+rVV10_at_400_C": {"equation": "O–H* + MoCl₅ → O–MoCl₄* + HCl", "doubts": ["Some of these results are doubtful; see the notes after them."], "sort": "exchange of its Cl with the face's O–H", "lengths_at_its_top_Å": {"O–H, parting": 1.83, "H–Cl, forming": 1.31, "Mo–O, forming": 1.96}, "barrier_eV": {"r²SCAN+rVV10": 0.66, "rev-vdW-DF2": 0.6, "optB88-vdW": 0.56, "HSE06-D3(BJ)": 0.64, "spread": "0.10 eV (15%)"}, "reaction_energy_with_the_by_product_in_the_gas_eV": {"r²SCAN+rVV10": -0.2, "rev-vdW-DF2": -0.15, "optB88-vdW": -0.4, "HSE06-D3(BJ)": -0.35, "spread": "0.25 eV (125%)"}, "the_same_with_the_product_settled_to_a_lower_form_which_the_rates_do_not_use_eV": {"r²SCAN+rVV10": -0.67, "rev-vdW-DF2": -0.5, "optB88-vdW": -0.65, "HSE06-D3(BJ)": -0.72, "spread": "0.22 eV (33%)"}, "desorption_barrier_of_the_by_product_eV": {"r²SCAN+rVV10": 0.34, "rev-vdW-DF2": 0.31, "optB88-vdW": 0.4, "HSE06-D3(BJ)": 0.37, "spread": "0.09 eV (26%)"}, "vibrations": "calculated", "log10_prefactor_per_second_at_400_C": 13.3, "notes_on_the_results": {"doubts": ["Another proposed path, which might be lower, came to nothing in DFT."]}}, "log10_rate_of_the_fastest_reaction_per_site_per_second": {"r²SCAN+rVV10": [3.1, 2.3, 1.8], "rev-vdW-DF2": [2.2, 1.6, 1.2], "optB88-vdW": [4.1, 3.7, 3.1], "HSE06-D3(BJ)": [3.8, 3.0, 2.4], "spread": [1.9, 2.1, 1.9]}, "other_reactions": [{"equation": "MoCl₅ → MoCl₄* + Cl*", "no_result": "DFT followed it, but its top, its product or its rate was unsound, so its values are left out. As calculated it wasn't clearly faster than those that are given, though it might be."}]}}, "comparison": {"about": "These are calculated steps on ideal slabs, and no forecast of whether or where a film grows, even where the methods agree. A rule that we built on such steps called 22 of 50 published cases of selective deposition rightly (44%), where always saying “no selectivity” gets 25. What follows comes from the same states as the rates above. The precursor's uptake is how often an empty site gains it for at least a second. Where the bound molecule stays that long, every collision is assumed to count, less any that a calculated saddle before that state turns back. Otherwise it's the collisions times the chance of its likeliest reaction that leaves its central atom there. It has a range where a product can fall back or carry that atom off, or where the whole molecule, if it ignored its neighbours, would fill most sites but leaves within a second, as the further step that uses that state up takes a second or no time. Where r²SCAN+rVV10 has a by-product leave within that second, its calculated exit is the further step, and gives no range.", "log10_of_the_precursor's_uptake_on_Ta(110)_over_that_on_SiO₂": {"r²SCAN+rVV10": [1.0, 1.8, 2.2], "rev-vdW-DF2": [2.0, 2.5, 2.8], "optB88-vdW": [0.0, 0.4, 1.0], "spread": [2.0, 2.1, 1.8]}, "at_400_C": "By r²SCAN+rVV10, on Ta(110) the precursor binds by 8.9 eV and stays, and is assumed to be taken up at every collision, which is an upper limit, as any barrier on its way in is left out. On SiO₂ the precursor is taken up by reacting (O–H* + MoCl₅ → O–MoCl₄* + HCl), at about 10^2 s⁻¹. On SiO₂ that reaction may have an easier way than the one that is given, so the rate may be too low. Its calculated uptake is at least tenfold faster on Ta(110) by r²SCAN+rVV10 and rev-vdW-DF2, but within tenfold on the two by optB88-vdW. It's over 1 s⁻¹ on both by all 3 methods."}, "run_times": {"about": "Measured hours of all the calculations that this pair draws on, most of which other records share. A card is a GPU.", "programs": ["dft", "dft", "PET-MAD-S 1.6.0", "dft-python", "simple-dftd3 1.7"], "r²SCAN+rVV10": {"core_hours": 666.05}, "rev-vdW-DF2": {"core_hours": 15.66}, "optB88-vdW": {"core_hours": 14.42}, "HSE06-D3(BJ)": {"core_hours": 6.76, "card_hours": 0.06}, "ωB97M-V": {"core_hours": 2.57}, "searches, and other runs": {"core_hours": 67.79, "card_hours": 0.05}}}